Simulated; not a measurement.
{"formula": "Ca4Al6O13", "space_group": "I-43m", "property": "surface energy and band edges", "of": {"face": "(1 0 0)", "termination": "half a plane of Al, with 2 Ca at 0.85 Å beneath it as cut"}, "method": {"name": "r²SCAN on a slab", "program": "dft"}, "notes": ["The cut leaves half of one plane on each side, and a face that ends in a whole plane can have very different values.", "The cut breaks 5.2 Al–O (1.75 Å) and 5.2 Ca–O (2.26 Å) bonds per nm², for the two new faces together.", "The slab is bare and stoichiometric. A learned potential (PET-OMat) chose its cut and starting positions, from which r²SCAN relaxed it, with its middle held.", "The remaining notes are on the crystal's structure and ground state.", "The gap in r²SCAN is typically 20 to 30% too narrow, by our tests."], "caution": "Some of these results are doubtful; see the notes after them.", "structure": {"cell": {"a": 8.794}, "sites": [["Ca", "8c", 0.1538, 0.1538, 0.1538], ["Al", "12d", 0.25, 0.5, 0], ["O", "2a", 0, 0, 0], ["O", "24g", 0.1396, 0.1396, 0.41]], "relaxed_in": "r²SCAN", "starting_structure": "a calculated one from the Materials Project", "slab": {"atoms": 115, "thickness_A": 22.0, "surface_cell": {"a": 8.79, "b": 8.79, "gamma": 90.0}}}, "values": {"surface_energy_J_per_m2": null, "ionisation_energy_eV": null, "electron_affinity_eV": null}, "ground_state": {"method": "r²SCAN", "program": "dft", "energy_above_hull_meV_per_atom": 38, "magnetic_order": "none"}, "notes_on_the_results": {"notes": ["More than 3.5 Å below the face, neighbouring atoms move 0.6 Å against each other as the slab relaxes, so it may no longer be a piece of this crystal. So its figures are unreliable, and none is given as a value.", "The remaining notes are on the crystal's structure and ground state.", "Learned potentials relaxed some other structures of this formula and put them higher, and DFT didn't calculate them, so one may still be lower."], "on_the_method": {"known_error": "None applies, since it gives no value."}}, "run_times": {"this_property": ["The learned potential PET-OMat, first guess at the structure, which DFT may not use (23 atoms): 9 s on 4 vCPUs (AMD EPYC).", "The learned potential PET-OMat, screening and relaxations of candidate slabs, 6 runs: from 1.8 min (at most 128 atoms, 1 face) to 5.8 min (at most 128 atoms, 7 faces) on 16 vCPUs (AMD EPYC), summing to 22 min.", "r²SCAN single point, 19 runs: from 13 s (23 atoms, 66 k-points) to 35 min (184 atoms, 6 k-points, cell with vacuum) on 16 vCPUs, summing to 1.8 h.", "r²SCAN single point (184 atoms, 24 k-points, cell with vacuum): 56 min on 32 vCPUs (Intel Xeon).", "r²SCAN single point, 4 runs (23 atoms): from 7 s (54 k-points) to 19 s (42 k-points) on 4 vCPUs, summing to 51 s.", "r²SCAN relaxation in a fixed cell, 2 runs (4 k-points, cell with vacuum): 6.9 min (69 atoms, 22 steps) and 10 min (115 atoms, 9 steps) on 16 vCPUs.", "r²SCAN single point with band energies (115 atoms, 9 k-points, bands at 16 k-points, cell with vacuum): 14 min on 16 vCPUs (Intel Xeon).", "r²SCAN single point with band energies (23 atoms, 3×3×3 k-mesh, bands at 1 k-point): 7 s on 4 vCPUs (AMD EPYC).", "HSE06 single point with band energies (23 atoms, 3×3×3 k-mesh, bands at 1 k-point): 33 s on 16 vCPUs (AMD EPYC).", "Together these used 73 vCPU-hours.", "These runs were for 7 cuts of its faces together."]}}